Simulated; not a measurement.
{"formula": "MnNb3(PO4)6", "space_group": "P1", "property": "refractive index and optical absorption", "method": {"name": "r²SCAN+U by independent particles, moved to HSE06's gap, without excitons, local fields, phonons or spin–orbit coupling", "program": "dft", "known_error": "We have no test on magnets, and in our tests on 54 other crystals with direct gaps over 1.2 eV, it missed the refractive index measured below the gap by 3% on average."}, "notes": ["The onsets share the error of HSE06's gap. In our tests on 44 magnetic insulators of 3d metals, HSE06 missed the measured gap, mostly an edge of absorption, by 0.7 eV on average, and was usually too wide.", "Coordinates of k are in the reciprocal axes of the conventional cell.", "The remaining notes are on the crystal's structure and ground state.", "In our tests on oxides, the gap in r²SCAN with a U missed measured ones by 0.5 eV on average, and was about as often too wide as too narrow.", "r²SCAN+U can choose the wrong magnetic order, or give one to a crystal that really has none.", "With a U, an order of the d orbitals can distort a crystal far more than it really does."], "caution": "Some of these results are doubtful; see the notes after them.", "values": {"refractive_index_at_long_wavelengths": 1.77, "electronic_permittivity": 3.15, "refractive_index_at_589_nm": 1.81, "refractive_index_at_589_nm_by_polarisation": {"at 55° from c": 1.8, "at 37° from b": 1.81, "at 25° from a": 1.83}, "birefringence_at_long_wavelengths": 0.028, "birefringence_at_589_nm": 0.031, "abbe_number": 26, "onset_of_direct_absorption_at_1_per_μm_eV": 3.09, "onset_above_band_gap_eV": 0.1, "onset_of_direct_absorption_at_10_per_μm_eV": 5.21, "direct_absorption_at_589_nm_per_μm": 0, "efficiency_of_an_ideal_solar_cell_0.5_μm_thick_by_direct_absorption_percent": 0.7}, "structure": {"cell": {"a": 8.58, "b": 8.626, "c": 8.874, "alpha": 90.77, "beta": 118.07, "gamma": 119.61}, "sites": [["Mn", "1a", 0, 0, 0], ["Nb", "1a", 0.4242, 0.7113, 0.1406], ["Nb", "1a", 0.4297, 0.2137, 0.6488], ["Nb", "1a", 0.9934, 0.4965, 0.4933], ["P", "1a", 0.2044, 0.8231, 0.3159], ["P", "1a", 0.2052, 0.89, 0.8239], ["P", "1a", 0.488, 0.3802, 0.3121], ["P", "1a", 0.4962, 0.6112, 0.8166], ["P", "1a", 0.9314, 0.1048, 0.309], ["P", "1a", 0.9306, 0.3211, 0.8225], ["O", "1a", 0.0431, 0.8922, 0.847], ["O", "1a", 0.0477, 0.841, 0.1594], ["O", "1a", 0.0811, 0.6387, 0.3489], ["O", "1a", 0.0855, 0.729, 0.6525], ["O", "1a", 0.1148, 0.5042, 0.9843], ["O", "1a", 0.1264, 0.1361, 0.4817], ["O", "1a", 0.285, 0.5591, 0.6463], ["O", "1a", 0.3187, 0.2072, 0.1517], ["O", "1a", 0.3443, 0.0738, 0.7972], ["O", "1a", 0.3451, 0.9858, 0.4925], ["O", "1a", 0.3604, 0.864, 0.9841], ["O", "1a", 0.3639, 0.8117, 0.2875], ["O", "1a", 0.4682, 0.6111, 0.9764], ["O", "1a", 0.4705, 0.55, 0.2837], ["O", "1a", 0.4941, 0.3523, 0.4853], ["O", "1a", 0.5109, 0.4418, 0.7918], ["O", "1a", 0.6808, 0.7918, 0.8428], ["O", "1a", 0.7093, 0.4441, 0.349], ["O", "1a", 0.7195, 0.2787, 0.7965], ["O", "1a", 0.73, 0.9197, 0.2748], ["O", "1a", 0.9067, 0.2647, 0.3438], ["O", "1a", 0.921, 0.365, 0.6512], ["O", "1a", 0.9516, 0.1076, 0.1487], ["O", "1a", 0.952, 0.1609, 0.8419]], "relaxed_in": "r²SCAN+U (U = 1.7 eV on Mn)", "starting_structure": "a calculated one from the Materials Project"}, "ground_state": {"method": "r²SCAN+U", "program": "dft", "energy_above_hull_meV_per_atom": 0, "magnetic_order": "ferromagnetic", "kind_of_order_is_decided_in_this_method": false}, "notes_on_the_results": {"notes": ["Every transition is moved up by 1.61 eV, which makes the least direct gap 3.05 eV, as in HSE06. The band gap in HSE06 is 2.99 eV, and without phonons nothing is absorbed between the two.", "The transition across r²SCAN+U's least direct gap, at a point near k = (0.25, −0.16, 0.17), is forbidden or nearly so: its Kane energy 2|p|²/m is under 0.01 eV. The first transition at that point whose mean Kane energy is 1 eV or more lies 2.80 eV higher.", "Some polarisation reaches 1 per μm at 3.07 eV, but from 3.16 to 4.05 eV none does, and only at 4.12 eV do they all. The first polarisation lies at 49° from c and the last at 34° from b, 84° apart. In between, the strongest absorption falls back to 0.00 per μm, at 3.42 eV.", "Up to 10 eV, the mean ε₂, smoothed, has peaks of 0.59 at 4.3 eV, 0.45 at 4.8 eV and 4.3 at 6.0 eV.", "Sunlight (AM1.5G) offers 1.9 mA/cm² above the band gap of 2.99 eV, of which a film 500 nm thick on a mirror, with no reflection at its front, absorbs 0.3 by direct transitions. With only the radiative loss of a perfect absorber with that gap, a film's efficiency would be 0.7%. That is as uncertain as the absorption near the edge.", "The shift exceeds the gap that it corrects, so the strength of the absorption near the edge is uncertain. Where that absorption is strong, the index is uncertain too, even at long wavelengths. In a magnet one shift for all transitions is crude, and those within an ion's own shell, which colour many such crystals, are missing.", "A weaker band lies below the main absorption, and the onset at 1 per μm may be either's.", "The remaining notes are on the crystal's structure and ground state.", "The crystal's relaxation began in space group R3 with 34 atoms in the primitive cell, and didn't keep that symmetry.", "The magnetic order is undecided, since the lowest states are too close to rank with confidence. The spins lie 8.6 Å or more apart and hardly couple, so they would be paramagnetic at all but the lowest temperatures.", "The gap depends on the order: in r²SCAN+U and on the same k-points, another state, with opposed spins and no net moment, has a gap that is 0.09 eV wider."]}, "run_times": {"this_property": ["HSE06 single point with band energies (34 atoms, 3×3×3 k-mesh, bands at 12 k-points, spin-polarised): 2.5 min on 32 vCPUs (AMD EPYC).", "r²SCAN+U single point with independent-particle optics, 2 runs (34 atoms, 120 k-points, spin-polarised): 4.3 min (1 k-point for the optics, 64 empty bands) and 43 min (122 empty bands) on 16 vCPUs (AMD EPYC).", "Together these used 14 vCPU-hours."]}}